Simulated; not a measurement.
{"formula": "Tl2Ni(SO4)2·6H2O", "space_group": "P2_1/c", "property": "phonon spectrum", "method": {"name": "harmonic phonons by finite displacements in r²SCAN+U", "program": "The DFT code for the forces and phonopy 4.13 for the interpolation, with our own scripts for the force constants and sums", "known_error": "In our tests of r²SCAN on magnetic insulators, mostly with a U, the highest optical frequency at Γ, without any longitudinal shift, was typically 1% from the measured one and at worst 35% (17 crystals), and the entropy, which lacks the spins' part, up to 22% too low (4)."}, "notes": ["The force constants are from frozen waves at 8 distinct wavevectors, on a superlattice that is at least 12 Å across.", "The LO–TO splitting is from Born charges and ε∞ found by perturbation theory with PBEsol+U, on the crystal as relaxed in PBEsol+U, with a U of 6.2 eV on Ni, so the longitudinal modes and the highest frequency are less sure than the rest.", "The optical frequencies at Γ are without the shift of the longitudinal modes.", "The sums over the modes are given whether or not the crystal survives to each temperature, and leave out anharmonicity, thermal expansion and the spins' part.", "An instability between the calculated wavevectors could be missed, as could a weak one to a uniform strain.", "The Debye temperature is that of a Debye spectrum with the same mean frequency, and can lie far from the usual one, which rests on the sound waves.", "The dispersion's lines are in the reciprocal axes of the conventional cell, and run from Γ up to the wave that doubles the primitive cell. A point with * is interpolated, which is least sure for the lowest branches, and can make a real mode imaginary. At ζ = 0 the longitudinal modes have their shift for that direction. Only the lowest and the highest modes are listed, and … stands for the rest.", "Wavevectors q are in the reciprocal axes of the conventional cell.", "The vibrations are calculated without spin–orbit coupling, which can shift them with such heavy atoms.", "The remaining notes are on the crystal's structure and ground state.", "In our tests on oxides of divalent Mn or Ni, the gap in r²SCAN with a U was mostly too narrow, by up to 1.8 eV.", "With spin–orbit coupling a gap in r²SCAN+U is usually too narrow, so it needn't be nearer the real one than the gap without.", "r²SCAN+U can choose the wrong magnetic order, or give one to a crystal that really has none."], "caution": "The crystal's structure or ground state is in some doubt; see the notes after the results.", "values": {"has_imaginary_modes": false, "highest_frequency_cm-1": 3524, "optical_frequencies_at_gamma_cm-1": [27, 29, 32, 33, 36, 36, 38, 43, 45, 47, 48, 53, 55, 64, 70, 73, 77, 80, 81, 85, 86, 90, 94, 99, 106, 111, 114, 114, 123, 123, 125, 133, 134, 137, 147, 149, 153, 155, 156, 157, 161, 178, 183, 185, 188, 190, 191, 196, 200, 213, 218, 241, 243, 247, 248, 252, 256, 259, 263, 264, 274, 275, 277, 317, 317, 337, 346, 362, 367, 382, 384, 402, 406, 419, 420, 425, 428, 430, 436, 452, 457, 461, 468, 546, 551, 581, 590, 592, 593, 596, 596, 598, 604, 604, 611, 612, 612, 613, 615, 615, 619, 620, 620, 646, 654, 655, 659, 762, 766, 769, 771, 807, 811, 812, 816, 818, 826, 827, 828, 874, 882, 885, 891, 895, 897, 897, 900, 902, 915, 918, 921, 973, 973, 974, 974, 1059, 1062, 1065, 1066, 1070, 1088, 1088, 1090, 1112, 1113, 1117, 1136, 1638, 1638, 1639, 1641, 1663, 1663, 1664, 1665, 1680, 1682, 1684, 1685, 3318, 3319, 3319, 3324, 3360, 3361, 3366, 3369, 3378, 3380, 3382, 3385, 3399, 3402, 3406, 3443, 3467, 3468, 3471, 3473, 3474, 3480, 3483, 3493], "highest_longitudinal_frequency_at_gamma_cm-1": 3524, "frequencies_at_zone_boundary_cm-1": {"q = (0, 1/2, 0)": [17, 17, 19, 19, 32, 32, 36, 36, 40, 40, 43, 43, 51, 51, 56, 56, 67, 67, 75, 75, 81, 81, 86, 86, 90, 90, 102, 102, 115, 115, 121, 121, 127, 127, 135, 135, 143, 143, 150, 150, 156, 156, 161, 161, 182, 182, 184, 184, 192, 192, 202, 202, 215, 215, 241, 241, 250, 250, 253, 253, 260, 260, 268, 268, 280, 280, 316, 316, 340, 340, 365, 365, 385, 385, 405, 405, 419, 419, 425, 425, 434, 434, 455, 455, 465, 465, 550, 550, 585, 585, 594, 594, 596, 596, 600, 600, 609, 609, 612, 612, 615, 615, 618, 618, 621, 621, 649, 649, 662, 662, 763, 763, 779, 779, 810, 810, 814, 814, 822, 822, 828, 828, 879, 879, 885, 885, 896, 896, 900, 900, 912, 912, 918, 918, 973, 973, 974, 974, 1061, 1061, 1066, 1066, 1075, 1075, 1105, 1105, 1113, 1113, 1139, 1139, 1638, 1638, 1640, 1640, 1664, 1664, 1665, 1665, 1681, 1681, 1685, 1685, 3318, 3318, 3322, 3322, 3363, 3363, 3369, 3369, 3380, 3380, 3382, 3382, 3401, 3401, 3441, 3441, 3468, 3468, 3474, 3474, 3477, 3477, 3491, 3491], "q = (0, 0, 1/2)": [22, 22, 30, 30, 30, 30, 33, 33, 37, 37, 44, 44, 56, 56, 60, 60, 66, 66, 82, 82, 86, 86, 94, 94, 96, 96, 105, 105, 107, 107, 111, 111, 126, 126, 130, 130, 136, 136, 141, 141, 149, 149, 167, 167, 177, 177, 194, 194, 197, 197, 212, 212, 216, 216, 241, 241, 248, 248, 250, 250, 261, 261, 271, 271, 280, 280, 309, 309, 340, 340, 367, 367, 383, 383, 407, 407, 419, 419, 428, 428, 431, 431, 458, 458, 462, 462, 542, 542, 584, 584, 593, 593, 597, 597, 605, 605, 608, 608, 612, 612, 614, 614, 618, 618, 620, 620, 649, 649, 661, 661, 762, 762, 772, 772, 812, 812, 817, 817, 819, 819, 828, 828, 878, 878, 893, 893, 894, 894, 901, 901, 908, 908, 920, 920, 973, 973, 974, 974, 1059, 1059, 1066, 1066, 1078, 1078, 1089, 1089, 1126, 1126, 1137, 1137, 1638, 1638, 1642, 1642, 1663, 1663, 1665, 1665, 1683, 1683, 1684, 1684, 3321, 3321, 3332, 3332, 3362, 3362, 3372, 3372, 3378, 3378, 3384, 3384, 3402, 3402, 3417, 3417, 3468, 3468, 3472, 3472, 3486, 3486, 3502, 3502], "q = (0, 1/2, 1/2)": [28, 28, 29, 29, 31, 31, 34, 34, 40, 40, 43, 43, 56, 56, 62, 62, 66, 66, 80, 80, 85, 85, 88, 88, 101, 101, 106, 106, 107, 107, 117, 117, 126, 126, 127, 127, 132, 132, 141, 141, 155, 155, 162, 162, 179, 179, 195, 195, 198, 198, 212, 212, 217, 217, 242, 242, 244, 244, 255, 255, 259, 259, 273, 273, 277, 277, 308, 308, 339, 339, 366, 366, 385, 385, 408, 408, 420, 420, 429, 429, 430, 430, 458, 458, 462, 462, 541, 541, 583, 583, 592, 592, 596, 596, 605, 605, 607, 607, 611, 611, 615, 615, 619, 619, 619, 619, 649, 649, 661, 661, 762, 762, 773, 773, 812, 812, 815, 815, 821, 821, 827, 827, 879, 879, 888, 888, 897, 897, 903, 903, 911, 911, 917, 917, 973, 973, 974, 974, 1059, 1059, 1065, 1065, 1077, 1077, 1091, 1091, 1125, 1125, 1140, 1140, 1640, 1640, 1641, 1641, 1663, 1663, 1666, 1666, 1683, 1683, 1684, 1684, 3322, 3322, 3328, 3328, 3362, 3362, 3371, 3371, 3380, 3380, 3382, 3382, 3408, 3408, 3414, 3414, 3468, 3468, 3472, 3472, 3488, 3488, 3498, 3498], "q = (1/2, 1/2, 0)": [29, 29, 31, 31, 32, 32, 37, 37, 41, 41, 46, 46, 60, 60, 70, 70, 76, 76, 81, 81, 88, 88, 89, 89, 91, 91, 104, 104, 106, 106, 120, 120, 122, 122, 123, 123, 128, 128, 143, 143, 150, 150, 154, 154, 173, 173, 181, 181, 197, 197, 209, 209, 221, 221, 245, 245, 248, 248, 257, 257, 262, 262, 270, 270, 284, 284, 308, 308, 334, 334, 364, 364, 378, 378, 399, 399, 426, 426, 433, 433, 442, 442, 454, 454, 464, 464, 544, 544, 580, 580, 590, 590, 596, 596, 602, 602, 609, 609, 610, 610, 618, 618, 630, 630, 631, 631, 651, 651, 660, 660, 764, 764, 769, 769, 807, 807, 824, 824, 829, 829, 830, 830, 875, 875, 882, 882, 898, 898, 903, 903, 909, 909, 916, 916, 973, 973, 973, 973, 1066, 1066, 1071, 1071, 1085, 1085, 1097, 1097, 1115, 1115, 1134, 1134, 1640, 1640, 1641, 1641, 1664, 1664, 1667, 1667, 1678, 1678, 1683, 1683, 3322, 3322, 3324, 3324, 3361, 3361, 3365, 3365, 3384, 3384, 3388, 3388, 3396, 3396, 3420, 3420, 3457, 3457, 3460, 3460, 3497, 3497, 3509, 3509], "q = (1/2, 0, 0)": [29, 29, 31, 31, 32, 33, 34, 38, 43, 43, 45, 47, 58, 60, 62, 71, 74, 78, 78, 80, 81, 89, 91, 91, 91, 98, 99, 100, 104, 110, 111, 111, 116, 124, 127, 132, 133, 137, 143, 146, 148, 151, 157, 159, 161, 165, 187, 192, 196, 196, 204, 210, 219, 225, 241, 242, 251, 251, 254, 260, 262, 263, 267, 269, 282, 287, 308, 309, 335, 335, 362, 366, 377, 379, 395, 400, 425, 426, 431, 434, 442, 447, 453, 455, 456, 469, 542, 546, 578, 581, 590, 590, 596, 596, 601, 603, 608, 608, 611, 613, 618, 619, 627, 630, 633, 633, 648, 655, 656, 662, 764, 765, 769, 769, 803, 813, 824, 824, 826, 828, 832, 833, 871, 875, 885, 889, 893, 897, 902, 902, 903, 912, 914, 920, 973, 973, 973, 973, 1066, 1067, 1068, 1072, 1087, 1089, 1089, 1107, 1115, 1123, 1126, 1130, 1639, 1640, 1641, 1641, 1664, 1664, 1665, 1667, 1678, 1679, 1682, 1684, 3321, 3321, 3325, 3326, 3357, 3363, 3365, 3366, 3382, 3383, 3388, 3392, 3397, 3399, 3410, 3426, 3456, 3458, 3460, 3460, 3496, 3500, 3500, 3515], "q = (1/2, 1/2, 1/2)": [29, 29, 31, 31, 34, 34, 36, 36, 37, 37, 46, 46, 57, 57, 63, 63, 76, 76, 78, 78, 79, 79, 85, 85, 93, 93, 102, 102, 106, 106, 119, 119, 122, 122, 123, 123, 135, 135, 138, 138, 150, 150, 160, 160, 175, 175, 194, 194, 196, 196, 211, 211, 224, 224, 238, 238, 252, 252, 253, 253, 262, 262, 264, 264, 285, 285, 312, 312, 329, 329, 365, 365, 378, 378, 398, 398, 429, 429, 432, 432, 441, 441, 456, 456, 464, 464, 541, 541, 576, 576, 589, 589, 599, 599, 606, 606, 607, 607, 610, 610, 618, 618, 630, 630, 632, 632, 651, 651, 661, 661, 766, 766, 768, 768, 805, 805, 824, 824, 827, 827, 833, 833, 872, 872, 886, 886, 897, 897, 904, 904, 906, 906, 916, 916, 973, 973, 973, 973, 1069, 1069, 1069, 1069, 1093, 1093, 1096, 1096, 1120, 1120, 1122, 1122, 1640, 1640, 1641, 1641, 1664, 1664, 1666, 1666, 1679, 1679, 1684, 1684, 3320, 3320, 3323, 3323, 3360, 3360, 3364, 3364, 3384, 3384, 3389, 3389, 3401, 3401, 3417, 3417, 3457, 3457, 3460, 3460, 3500, 3500, 3507, 3507], "q = (1/2, 0, 1/2)": [30, 30, 32, 32, 32, 32, 36, 36, 39, 39, 43, 43, 56, 56, 61, 61, 73, 73, 76, 76, 81, 81, 87, 87, 91, 91, 103, 103, 105, 105, 114, 114, 123, 123, 127, 127, 133, 133, 141, 141, 149, 149, 166, 166, 176, 176, 191, 191, 194, 194, 214, 214, 223, 223, 241, 241, 246, 246, 255, 255, 259, 259, 268, 268, 284, 284, 313, 313, 330, 330, 366, 366, 378, 378, 397, 397, 428, 428, 432, 432, 442, 442, 456, 456, 464, 464, 541, 541, 576, 576, 589, 589, 600, 600, 605, 605, 607, 607, 611, 611, 618, 618, 628, 628, 633, 633, 650, 650, 662, 662, 766, 766, 768, 768, 805, 805, 823, 823, 828, 828, 833, 833, 874, 874, 883, 883, 898, 898, 901, 901, 908, 908, 917, 917, 973, 973, 973, 973, 1067, 1067, 1072, 1072, 1090, 1090, 1103, 1103, 1114, 1114, 1123, 1123, 1639, 1639, 1641, 1641, 1663, 1663, 1666, 1666, 1679, 1679, 1684, 1684, 3320, 3320, 3324, 3324, 3360, 3360, 3365, 3365, 3382, 3382, 3395, 3395, 3397, 3397, 3417, 3417, 3457, 3457, 3460, 3460, 3499, 3499, 3508, 3508]}, "dispersion_cm-1": {"(ζ, 0, 0)": {"ζ = 0": [0, 0, 0, 27, 29, 32, 33, 36, 36, 38, 43, 45, 47, 48, 53, 64, 68, "…", 3475, 3480, 3483, 3492, 3493], "ζ = 1/4*": [17, 20, 28, 31, 32, 34, 37, 37, 38, 42, 43, 46, 52, 54, 57, 63, "…", 3465, 3490, 3492, 3497, 3506], "ζ = 1/2": [29, 29, 31, 31, 32, 33, 34, 38, 43, 43, 45, 47, 58, 60, 62, "…", 3460, 3460, 3496, 3500, 3500, 3515]}, "(0, ζ, 0)": {"ζ = 0": [0, 0, 0, 28, 29, 32, 33, 36, 37, 38, 43, 45, 47, 48, 55, 57, 70, "…", 3473, 3475, 3483, 3487, 3493], "ζ = 1/4*": [8, 10, 22, 26, 26, 32, 33, 36, 39, 40, 41, 45, 47, 52, 54, "…", 3473, 3474, 3481, 3488, 3492], "ζ = 1/2": [17, 17, 19, 19, 32, 32, 36, 36, 40, 40, 43, 43, 51, 51, 56, 56, 67, 67, 75, 75, 81, 81, 86, 86, 91, 91, 102, 102, 115, 115, "…", 3441, 3441, 3468, 3468, 3474, 3474, 3477, 3477, 3491, 3491]}, "(0, 0, ζ)": {"ζ = 0": [0, 0, 0, 27, 29, 32, 33, 36, 36, 38, 43, 45, 48, 51, 53, 55, 64, "…", 3475, 3480, 3483, 3493, 3511], "ζ = 1/4*": [13, 17, 26, 28, 31, 31, 32, 35, 36, 39, 41, 47, 52, 55, 59, "…", 3474, 3484, 3484, 3496, 3508], "ζ = 1/2": [22, 22, 30, 30, 30, 30, 33, 33, 37, 37, 44, 44, 56, 56, 60, 60, 66, 66, 82, 82, 86, 86, 94, 94, 96, 96, 105, 105, 107, 107, "…", 3417, 3417, 3468, 3468, 3472, 3472, 3486, 3486, 3502, 3502]}}, "density_of_states": {"bin_width_cm-1": 200, "percent_of_modes": [27, 13, 10, 11, 13, 6, 0, 0, 6, 0, 0, 0, 0, 0, 0, 0, 7, 6]}, "mean_frequency_cm-1": 918, "mean_frequency_by_element_cm-1": {"Tl": 41, "Ni": 213, "H": 1709, "S": 662, "O": 452}, "debye_temperature_of_the_mean_frequency_K": 1760, "widest_gap_cm-1": 1632, "branch_groups": [{"branches": 54, "range_cm-1": [0, 225], "kinetic_energy_percent": {"O": 61, "Tl": 22}}, {"branches": 12, "range_cm-1": [238, 287], "kinetic_energy_percent": {"O": 84, "H": 10}}, {"branches": 2, "range_cm-1": [308, 317], "kinetic_energy_percent": {"O": 90}}, {"branches": 2, "range_cm-1": [329, 346], "kinetic_energy_percent": {"O": 91}}, {"branches": 4, "range_cm-1": [362, 388], "kinetic_energy_percent": {"O": 68, "Ni": 26}}, {"branches": 2, "range_cm-1": [395, 408], "kinetic_energy_percent": {"O": 91}}, {"branches": 10, "range_cm-1": [419, 469], "kinetic_energy_percent": {"O": 90}}, {"branches": 2, "range_cm-1": [541, 555], "kinetic_energy_percent": {"H": 77, "O": 18}}, {"branches": 18, "range_cm-1": [576, 634], "kinetic_energy_percent": {"O": 50, "H": 36, "S": 14}}, {"branches": 4, "range_cm-1": [646, 666], "kinetic_energy_percent": {"H": 88, "O": 11}}, {"branches": 4, "range_cm-1": [760, 783], "kinetic_energy_percent": {"H": 92}}, {"branches": 8, "range_cm-1": [803, 837], "kinetic_energy_percent": {"H": 93}}, {"branches": 12, "range_cm-1": [871, 924], "kinetic_energy_percent": {"H": 95}}, {"branches": 4, "range_cm-1": [973, 974], "kinetic_energy_percent": {"O": 99}}, {"branches": 12, "range_cm-1": [1059, 1142], "kinetic_energy_percent": {"O": 54, "S": 44}}, {"branches": 4, "range_cm-1": [1638, 1642], "kinetic_energy_percent": {"H": 94}}, {"branches": 4, "range_cm-1": [1663, 1667], "kinetic_energy_percent": {"H": 94}}, {"branches": 4, "range_cm-1": [1678, 1685], "kinetic_energy_percent": {"H": 93}}, {"branches": 4, "range_cm-1": [3317, 3340], "kinetic_energy_percent": {"H": 94}}, {"branches": 12, "range_cm-1": [3357, 3443], "kinetic_energy_percent": {"H": 94}}, {"branches": 8, "range_cm-1": [3456, 3524], "kinetic_energy_percent": {"H": 94}}], "zero_point_energy_meV_per_atom": 170.7, "vibrational_free_energy_meV_per_atom": {"50 K": 170, "100 K": 168, "200 K": 158, "298 K": 143, "600 K": 70, "1000 K": -69}, "vibrational_entropy_J_per_K_mol_atoms": {"50 K": 2.9, "100 K": 6.5, "200 K": 12.4, "298 K": 17.2, "600 K": 28.3, "1000 K": 38.2}, "isochoric_heat_capacity_J_per_K_mol_atoms": {"50 K": 3.8, "100 K": 6.7, "200 K": 10.6, "298 K": 13.4, "600 K": 18.1, "1000 K": 20.7}, "isochoric_specific_heat_at_298_K_J_per_g_K": 0.54, "mean_on_site_force_constant_N_per_m": {"Tl": 29, "Ni": 230, "H": 259, "S": 1189, "O": 437}, "rms_displacement_along_one_axis_at_298_K_Å": {"Tl": 0.179, "Ni": 0.125, "H": 0.19, "S": 0.134, "O": 0.165}, "rms_displacement_along_one_axis_at_0_K_Å": {"Tl": 0.048, "Ni": 0.048, "H": 0.136, "S": 0.05, "O": 0.074}, "rms_displacement_by_axis_at_298_K_Å": {"Tl": {"a": 0.178, "b": 0.175, "c": 0.181}, "Ni": {"a": 0.128, "b": 0.127, "c": 0.122}, "H": {"a": 0.19, "b": 0.191, "c": 0.185}, "S": {"a": 0.143, "b": 0.133, "c": 0.129}, "O": {"a": 0.169, "b": 0.161, "c": 0.166}}}, "structure": {"cell": {"a": 6.211, "b": 12.309, "c": 9.095, "beta": 106.15}, "sites": [["Tl", "4e", 0.3494, 0.1497, 0.634], ["Ni", "2a", 0, 0, 0], ["H", "4e", -0.004, 0.1867, 0.8566], ["H", "4e", 0.0704, 0.5964, 0.7701], ["H", "4e", 0.0885, 0.1243, 0.2463], ["H", "4e", 0.3181, 0.0913, 0.2139], ["H", "4e", 0.3212, 0.6433, 0.5254], ["H", "4e", 0.3399, 0.5565, 0.4054], ["S", "4e", 0.2661, 0.6346, 0.0925], ["O", "4e", 0.0278, 0.1114, 0.8333], ["O", "4e", 0.0532, 0.6743, 0.1186], ["O", "4e", 0.161, 0.1109, 0.1652], ["O", "4e", 0.2198, 0.5669, 0.9531], ["O", "4e", 0.3007, 0.5654, 0.5018], ["O", "4e", 0.3903, 0.5674, 0.2253], ["O", "4e", 0.4082, 0.7287, 0.0786]], "relaxed_in": "r²SCAN+U (U = 2.4 eV on Ni)", "starting_structure": "a calculated one from the Materials Project"}, "ground_state": {"method": "r²SCAN+U", "program": "dft", "energy_above_hull_meV_per_atom": 0, "magnetic_order": "ferromagnetic", "kind_of_order_is_decided_in_this_method": false}, "notes_on_the_results": {"notes": ["The zone's boundary is listed only where a wave doubles the cell. The softest mode there has 59% of its kinetic energy on Tl and 26% on O, and moves the atoms mostly along a.", "The forces are those of its calculated ferromagnetic order at 0 K.", "The remaining notes are on the crystal's structure and ground state.", "The magnetic order is undecided, since the lowest states are too close to rank with confidence.", "The gap depends on the order: in r²SCAN+U and on the same k-points, another state, with opposed spins and no net moment, has a gap that is 0.08 eV wider.", "The ground state's band edges weren't searched for again with spin–orbit coupling, so its gap with that may be too wide."]}, "run_times": {"this_property": ["r²SCAN+U single point, 431 runs (spin-polarised): from 26 s (62 atoms, 24 k-points) to 6.4 min (124 atoms, 12 k-points) on 16 vCPUs, summing to 13 h.", "PBEsol+U single point (62 atoms, 20 k-points, spin-polarised): 19 s on 16 vCPUs (Intel Xeon).", "PBEsol+U relaxation, 2 runs (62 atoms, spin-polarised): 51 s (60 k-points, 2 steps) and 64 s (20 k-points, 8 steps) on 16 vCPUs (Intel Xeon).", "PBEsol+U single point with band energies, 2 runs (62 atoms, 60 k-points, spin-polarised): 78 s (bands at 34 k-points) and 2.5 min (bands at 70 k-points) on 16 vCPUs (Intel Xeon).", "PBEsol+U DFPT permittivity and Born charges with their ground state (62 atoms, 20 k-points, further k-points of its own for the field's response, spin-polarised): 3.6 min on 16 vCPUs (Intel Xeon).", "phonopy, phonon spectrum and thermal properties from given force constants (62 atoms): 22 s on 4 vCPUs (AMD EPYC).", "phonopy, phonon density of states from given force constants (62 atoms): 7 s on 4 vCPUs (AMD EPYC).", "phonopy, phonon dispersion from given force constants (62 atoms): 3 s on 4 vCPUs (AMD EPYC).", "Together these used 213 vCPU-hours."]}}